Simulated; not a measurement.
{"material": "amorphous SiO₂/largely crystalline HfO₂ with an oxide layer of 75% Sc and 25% Al", "family": "dipole layers between amorphous silica and largely crystalline hafnia", "design": {"dopant": "Sc", "codopant": "Al", "share": 25}, "added_cations_1e14_per_cm2": {"Al": 1.81, "Sc": 5.44}, "method": "Learned potentials made this structure. NEP89 quenched the two films, and PET-MAD relaxed them, and then, with every mass set to 25 u, melted the middle of the stack at 5000 K, held it at 3200 K for 4.5 ps, cooled it to 1400 K in 9 ps and then to 100 K, and relaxed it. r²SCAN at 500 eV (PAW, Γ point, dipole correction) then relaxed it for up to 12 steps, towards 0.12 eV/Å. Atoms tagged 0 stayed where the potentials put them, and those tagged 2 moved as one body. The undoped stacks' and crystalline oxides' values were calculated beforehand in the DFT code, with the same PAW files. A threshold shift is the vacuum step of a blank, which is the same stack with a layer of HfO₂, less this stack's.", "check_against_measurements": "This method missed its check: for six elements, differences between mean shifts were 0.32 V off, where 0.25 was allowed and predicting no change gives 0.44. That supports a large change's direction, and not its size. The other quantities are unchecked. Measured with Al alone, in other stacks: +40 mV for each 10¹⁴/cm² (Suarez-Segovia et al., IEEE Electron Device Letters), and +0.12 V for 0.56 nm of its oxide (Zheng et al., IEEE Transactions on Electron Devices, 2022). Measured with Sc alone, in other stacks: −0.05 V for a whole film of its oxide, with fixed charge taken out (Adachi et al., ECS Transactions 11(4), 157, 2007).", "limits": "There is no silicon channel, gate metal or fixed charge, and the layer was put at the interface by hand. The potentials have no explicit long-range electrostatics. PET-MAD's energies favour large dipoles more than r²SCAN's do, so it probably exaggerates differences between layers. The slab's free faces can set its gap. The melt's height is fixed by an assumed volume for each oxide, which the added thickness mostly repeats.", "note": "This is one small glass. Its step scatters from glass to glass by 0.6 to 1.2 V, depending on the layer, so only the mean of many is a prediction. A state's shares are as the DFT code divides it among the atoms, and another division would give other shares.", "zero_of_the_shifts": "The blank only adds HfO₂ to HfO₂, which should shift nothing, yet its vacuum step lies 0.26 ± 0.05 V from that of the stack with no layer, for an unknown cause. So the zero of these shifts is unsure by about that much, and those from the blank were mostly more negative than the measured ones. This layer's mean shift is negative from the blank and positive from the stack with no layer, so the calculation doesn't show which way it moves a threshold.", "threshold_shift_of_all_cells_V": {"mean": -0.063, "standard_error": 0.067, "cells": 127, "mean_from_the_stack_with_no_layer": 0.198}, "r2SCAN": {"vacuum_step_hafnia_less_silica_eV": -1.458, "slab_gap_eV": 4.298, "highest_filled_state_shares": {"O": 0.93, "Si": 0.0, "Hf": 0.03, "Sc": 0.04, "Al": 0.0}, "lowest_empty_state_shares": {"O": 0.43, "Si": 0.01, "Hf": 0.32, "Sc": 0.13, "Al": 0.11}, "threshold_shift_V": -0.928, "largest_force_left_eV_per_angstrom": 0.085, "dopants": {"Al": {"effective_coordination_number": 3.41, "oxygen_bond_angstrom": 1.751, "share_of_its_oxygens_on_Si": 0.5, "share_of_its_oxygens_on_Hf": 0.33}, "Sc": {"effective_coordination_number": 4.71, "oxygen_bond_angstrom": 2.072, "share_of_its_oxygens_on_Si": 0.3, "share_of_its_oxygens_on_Hf": 0.74}}, "Si_O_Si_bridges": 42, "oxygens_on_one_Si": 12, "O_O_bonds": 0}, "structure_from_the_learned_potentials": {"cell_angstrom": [10.5, 10.5, 29.0], "elements": "O Si Si Si O O O Si O O O Si Si O Si O Si Si Si O Si O O Si O O O Si Si O O O O O Si O O Si O O Si O O O O Si O O Si O O O O Si O Si O O O Si Si O O Si O O O O O O O O Hf O O Hf O O O O Hf O O Hf Hf O Hf O O O Hf O Hf O O O O O Hf O Hf O O O Hf O O Hf O O Hf Hf O O Hf O O O O Hf Hf O O O O Hf O Hf O O Hf O O O Hf O O O Hf O Hf O O Hf Sc O O O Al O Sc O O O Sc Al O O Sc Sc O O Sc O", "tags": "11100011111001000110111001011001110001011000001100101011000001110010000121212211121221122211111221212111221211112122221122111122221211222222112111111111111111111111", "positions_angstrom": [[4.257, 2.6, 12.43], [4.122, 4.021, 11.644], [6.375, 7.409, 9.301], [1.159, 3.825, 6.123], [6.919, 7.622, 6.138], [6.469, 1.469, 6.36], [10.018, 4.178, 10.063], [8.818, 3.582, 10.994], [1.684, 9.93, 10.682], [7.837, 0.503, 11.433], [2.809, 5.956, 14.48], [8.874, 3.632, 6.448], [10.361, 4.846, 8.624], [4.981, 0.529, 14.032], [3.841, 4.795, 5.927], [1.033, 4.197, 7.71], [7.846, 0.888, 7.037], [7.212, 1.18, 10.062], [4.705, 9.932, 10.057], [4.77, 3.497, 5.528], [6.823, 5.691, 11.821], [10.107, 0.755, 10.459], [2.041, 8.686, 12.988], [8.081, 8.376, 7.022], [1.217, 0.791, 8.36], [8.153, 4.736, 11.924], [1.856, 8.238, 7.54], [4.541, 7.879, 16.189], [0.626, 10.394, 9.577], [8.982, 2.022, 6.742], [10.392, 9.069, 8.992], [5.457, 4.851, 12.004], [5.496, 8.526, 10.042], [3.182, 8.475, 15.7], [2.26, 1.358, 7.257], [3.602, 4.779, 7.526], [3.718, 9.927, 8.75], [9.35, 0.933, 11.884], [2.317, 4.683, 5.334], [7.633, 2.768, 10.204], [3.812, 1.504, 13.545], [7.567, 8.204, 8.582], [1.594, 2.268, 6.108], [10.159, 4.002, 5.497], [4.715, 6.122, 5.605], [6.066, 3.047, 6.411], [2.756, 4.78, 12.075], [5.647, 0.765, 10.029], [0.318, 7.854, 8.016], [0.245, 6.421, 8.789], [4.53, 7.47, 17.799], [8.157, 9.908, 6.481], [2.402, 0.797, 13.005], [4.162, 3.597, 8.468], [9.483, 2.557, 12.068], [1.928, 5.161, 13.427], [7.372, 3.883, 5.886], [3.384, 2.216, 8.069], [7.768, 0.681, 8.623], [3.17, 9.232, 7.374], [5.41, 7.195, 6.615], [4.05, 3.851, 10.038], [6.903, 6.329, 10.347], [2.485, 9.884, 12.077], [5.585, 6.609, 8.13], [2.811, 0.039, 6.48], [4.006, 9.954, 11.509], [9.612, 7.793, 6.895], [8.996, 4.578, 7.771], [4.389, 8.449, 6.683], [5.712, 3.369, 7.983], [5.708, 1.884, 16.224], [4.25, 0.052, 23.237], [7.976, 5.186, 15.242], [5.723, 0.053, 21.852], [3.22, 0.119, 19.553], [2.958, 8.81, 23.609], [8.243, 7.052, 21.658], [4.284, 1.962, 19.775], [9.657, 1.857, 19.816], [0.467, 1.661, 18.15], [8.246, 3.552, 21.659], [1.942, 0.13, 17.965], [4.25, 3.553, 23.24], [6.835, 5.306, 22.144], [1.901, 8.824, 19.913], [0.627, 5.52, 18.203], [5.718, 7.054, 21.85], [0.151, 1.802, 23.66], [0.151, 8.804, 23.662], [5.926, 8.983, 18.434], [7.06, 5.258, 19.973], [8.352, 3.451, 19.421], [7.085, 1.833, 20.025], [1.825, 5.364, 19.991], [2.997, 0.054, 21.651], [5.398, 8.802, 23.665], [1.979, 7.033, 17.951], [9.502, 3.552, 23.24], [7.426, 8.808, 19.957], [1.584, 5.307, 22.138], [1.807, 1.78, 19.949], [7.125, 0.155, 18.117], [4.528, 8.803, 19.917], [1.588, 1.805, 22.137], [0.466, 7.056, 21.847], [0.159, 5.461, 16.286], [6.838, 1.803, 22.145], [4.634, 0.069, 18.104], [9.513, 5.101, 19.346], [8.353, 6.882, 19.524], [0.881, 8.844, 17.853], [5.722, 3.554, 21.853], [6.878, 3.601, 17.942], [1.587, 8.805, 22.136], [0.472, 0.054, 21.846], [0.149, 5.304, 23.663], [5.396, 5.304, 23.666], [10.018, 7.443, 18.59], [3.028, 3.578, 19.478], [9.5, 7.054, 23.24], [8.248, 0.047, 21.659], [4.307, 5.349, 19.53], [0.44, 8.726, 15.925], [4.169, 3.568, 17.643], [8.447, 0.22, 19.599], [2.995, 3.555, 21.656], [9.505, 0.051, 23.239], [8.209, 5.306, 23.613], [8.211, 1.805, 23.614], [9.887, 4.892, 14.633], [2.955, 5.309, 23.609], [9.387, 2.972, 14.764], [5.74, 9.089, 16.145], [6.836, 8.803, 22.143], [2.991, 7.063, 21.654], [0.47, 3.556, 21.847], [2.959, 1.806, 23.608], [4.247, 7.055, 23.238], [5.399, 1.803, 23.666], [3.26, 7.146, 19.548], [7.03, 7.063, 18.036], [8.209, 8.803, 23.616], [7.142, 6.922, 14.891], [9.437, 9.992, 15.187], [9.923, 10.21, 18.366], [0.539, 6.105, 13.386], [1.169, 3.806, 13.962], [6.05, 0.262, 15.411], [9.228, 2.749, 17.603], [0.631, 1.906, 14.327], [3.194, 2.298, 14.868], [8.37, 8.39, 15.0], [1.44, 3.552, 18.098], [7.963, 2.632, 16.104], [4.186, 2.72, 16.175], [7.77, 0.679, 15.389], [5.301, 6.588, 15.586], [5.737, 1.783, 18.435], [1.729, 7.678, 14.619], [9.96, 0.352, 13.273], [6.927, 6.794, 12.963], [5.805, 5.344, 18.255], [0.302, 1.103, 16.043]]}, "structure_after_r2SCAN": {"cell_angstrom": [10.5, 10.5, 29.0], "elements": "O Si Si Si O O O Si O O O Si Si O Si O Si Si Si O Si O O Si O O O Si Si O O O O O Si O O Si O O Si O O O O Si O O Si O O O O Si O Si O O O Si Si O O Si O O O O O O O O Hf O O Hf O O O O Hf O O Hf Hf O Hf O O O Hf O Hf O O O O O Hf O Hf O O O Hf O O Hf O O Hf Hf O O Hf O O O O Hf Hf O O O O Hf O Hf O O Hf O O O Hf O O O Hf O Hf O O Hf Sc O O O Al O Sc O O O Sc Al O O Sc Sc O O Sc O", "tags": "11100011111001000110111001011001110001011000001100101011000001110010000121212211121221122211111221212111221211112122221122111122221211222222112111111111111111111111", "positions_angstrom": [[4.207, 2.636, 12.312], [4.145, 4.089, 11.608], [6.374, 7.411, 9.301], [1.159, 3.825, 6.123], [6.919, 7.622, 6.138], [6.469, 1.469, 6.36], [10.011, 4.198, 10.067], [8.798, 3.606, 10.978], [1.666, 9.962, 10.647], [7.793, 0.524, 11.4], [2.746, 5.984, 14.449], [8.874, 3.632, 6.448], [10.361, 4.846, 8.624], [4.898, 0.598, 13.914], [3.841, 4.795, 5.927], [1.033, 4.197, 7.71], [7.846, 0.888, 7.037], [7.175, 1.211, 10.036], [4.7, 9.936, 10.052], [4.77, 3.497, 5.528], [6.841, 5.736, 11.847], [10.058, 0.771, 10.39], [1.982, 8.694, 12.912], [8.081, 8.376, 7.022], [1.217, 0.791, 8.36], [8.181, 4.768, 11.953], [1.856, 8.238, 7.54], [4.512, 8.002, 15.98], [0.606, 10.403, 9.556], [8.982, 2.022, 6.742], [10.392, 9.069, 8.992], [5.498, 4.859, 12.032], [5.508, 8.539, 10.04], [3.195, 8.603, 15.421], [2.26, 1.358, 7.257], [3.602, 4.779, 7.526], [3.718, 9.927, 8.75], [9.314, 0.936, 11.812], [2.317, 4.683, 5.334], [7.6, 2.804, 10.197], [3.731, 1.566, 13.431], [7.567, 8.204, 8.582], [1.594, 2.268, 6.108], [10.159, 4.002, 5.497], [4.715, 6.122, 5.605], [6.066, 3.047, 6.411], [2.811, 4.906, 12.0], [5.614, 0.789, 10.0], [0.318, 7.854, 8.016], [0.245, 6.421, 8.789], [4.47, 7.714, 17.609], [8.157, 9.908, 6.481], [2.344, 0.833, 12.903], [4.162, 3.597, 8.468], [9.478, 2.556, 12.011], [1.912, 5.273, 13.303], [7.372, 3.883, 5.886], [3.384, 2.216, 8.069], [7.768, 0.681, 8.623], [3.17, 9.232, 7.374], [5.41, 7.195, 6.615], [4.086, 3.925, 10.012], [6.905, 6.334, 10.355], [2.458, 9.895, 12.034], [5.585, 6.609, 8.13], [2.811, 0.039, 6.48], [3.989, 9.936, 11.494], [9.612, 7.793, 6.895], [8.996, 4.578, 7.771], [4.389, 8.449, 6.683], [5.712, 3.369, 7.983], [5.641, 2.128, 15.958], [4.201, 0.322, 22.963], [7.931, 5.295, 15.154], [5.674, 0.323, 21.578], [3.178, 0.384, 19.283], [2.909, 9.079, 23.335], [8.194, 7.321, 21.384], [4.223, 2.218, 19.501], [9.59, 2.114, 19.563], [0.4, 1.924, 17.902], [8.197, 3.822, 21.385], [1.88, 0.388, 17.736], [4.202, 3.822, 22.966], [6.786, 5.575, 21.87], [1.84, 9.073, 19.66], [0.565, 5.778, 17.904], [5.669, 7.323, 21.576], [0.102, 2.072, 23.386], [0.102, 9.073, 23.388], [5.861, 9.234, 18.189], [6.993, 5.527, 19.689], [8.279, 3.715, 19.145], [7.016, 2.097, 19.749], [1.764, 5.632, 19.712], [2.948, 0.323, 21.377], [5.349, 9.071, 23.391], [1.926, 7.283, 17.679], [9.454, 3.822, 22.966], [7.36, 9.06, 19.681], [1.535, 5.576, 21.864], [1.75, 2.051, 19.688], [7.047, 0.414, 17.84], [4.467, 9.079, 19.669], [1.539, 2.074, 21.863], [0.418, 7.325, 21.573], [0.11, 5.745, 15.974], [6.789, 2.072, 21.871], [4.575, 0.313, 17.805], [9.443, 5.354, 19.036], [8.286, 7.126, 19.242], [0.822, 9.102, 17.678], [5.674, 3.823, 21.579], [6.797, 3.852, 17.669], [1.538, 9.075, 21.861], [0.423, 0.324, 21.572], [0.1, 5.574, 23.388], [5.347, 5.574, 23.392], [9.967, 7.684, 18.357], [2.959, 3.84, 19.206], [9.451, 7.323, 22.966], [8.2, 0.316, 21.385], [4.246, 5.595, 19.257], [0.44, 8.943, 15.758], [4.104, 3.813, 17.386], [8.372, 0.49, 19.324], [2.946, 3.825, 21.382], [9.456, 0.32, 22.965], [8.16, 5.575, 23.339], [8.162, 2.075, 23.34], [9.806, 5.052, 14.356], [2.906, 5.578, 23.335], [9.331, 3.144, 14.558], [5.738, 9.193, 15.91], [6.787, 9.073, 21.869], [2.942, 7.332, 21.38], [0.421, 3.825, 21.573], [2.91, 2.075, 23.334], [4.198, 7.324, 22.964], [5.35, 2.072, 23.392], [3.194, 7.384, 19.29], [7.015, 7.307, 17.702], [8.16, 9.072, 23.342], [7.136, 7.067, 14.918], [9.38, 10.156, 15.104], [9.833, 10.456, 18.094], [0.552, 6.237, 13.173], [1.085, 3.935, 13.75], [6.004, 0.436, 15.254], [9.146, 2.984, 17.358], [0.543, 2.043, 14.114], [3.108, 2.433, 14.694], [8.401, 8.496, 14.923], [1.369, 3.814, 17.833], [7.872, 2.878, 15.856], [4.131, 2.983, 15.917], [7.708, 0.869, 15.187], [5.265, 6.624, 15.552], [5.67, 2.049, 18.166], [1.641, 7.726, 14.562], [9.936, 0.374, 13.188], [6.944, 6.853, 12.977], [5.714, 5.596, 17.932], [0.244, 1.316, 15.854]]}, "run_times": ["melt and quench of 2 cells with the learned potential PET-MAD, 64 runs (164 atoms): 2,057 to 5,938 s each on 4 vCPUs (AMD EPYC, Intel Xeon).", "r²SCAN relaxation, 128 runs (164 atoms): 103 to 852 s each on 16 vCPUs (AMD EPYC, Intel Xeon).", "HSE06 single point, 4 runs (164 atoms): 403 to 654 s each on 16 vCPUs (AMD EPYC)."]}